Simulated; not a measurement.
{"title": "A matched pair for the selective deposition of Mo: Mo(NMe₂)₄, with SiMe₂(NMe₂)₂ as the inhibitor, on Mo(110) and on Si₃N₄", "precursor": "Mo(NMe₂)₄ [tetrakis(dimethylamido)molybdenum]", "inhibitor": "SiMe₂(NMe₂)₂ [bis(dimethylamino)dimethylsilane]", "co-reactant": "H₂ [hydrogen]", "series": ["Selective deposition: each precursor, after SiMe₂(NMe₂)₂ [bis(dimethylamino)dimethylsilane], on two surfaces. The first is bare Mo(110), and the second is amorphous Si₃N₄ with 4.3 NH₂ and 4.3 NH per nm²", "Selective deposition: Mo(NMe₂)₄ [tetrakis(dimethylamido)molybdenum], after each inhibitor, on two surfaces. The first is bare Mo(110), and the second is amorphous Si₃N₄ with 4.3 NH₂ and 4.3 NH per nm²"], "method": "Plane-wave PAW DFT, on periodic slabs. Learned potentials quenched any glass and proposed the poses and paths, and r²SCAN+rVV10 refined the lowest, so it gives the structures, bond lengths and charges. The other functionals' energies are single points on those structures, with hybrids only where the slab has a gap. A lower pose or path may exist, and only a few sorts of first reaction were searched. On a layer those were up to three sorts at what is left of the surface, and one attack on the inhibitor.", "known_errors": "Such calculations failed our test of whether they predict a measured selectivity. A kinetic rule, which we fixed beforehand, turned their energies into a call of growth on one surface, on the other, or with no selectivity. It was right for 22 of 50 published cases (44%), where always saying “no selectivity” is right for 25. Of the 25 selective cases it got 6 and had 3 backwards, and it called 9 of the other 25 selective. Where all the functionals agreed it was right for 19 of 38. On 24 further cases it got 11, as does that same guess. This tests the slabs, the energies and that rule together, and says nothing of any one energy's accuracy. The simpler comparisons of rates that are given here weren't tested themselves, and neither they nor the methods' agreement should be read as a forecast of whether or where a film grows. Each surface is one small, ideal patch, which is taken to stay as it is. A rate is that of the most reactive site that was found, however scarce, so a face with few such sites can seem as reactive as one with many. Steps, grain boundaries, dirt, later reactions, the precursor's decomposition in the gas and the growth of nuclei are left out, so a ratio of first steps' rates isn't a film's selectivity. This method's transition states missed our check against measurements: r²SCAN+rVV10 put 18 of 19, mostly of small molecules on silicon and metals, lower against the gas than experiments do, and was off by 0.38 eV on average (76% of their mean size, or 3.7 decades in a rate at 250 °C), and rev-vdW-DF2 by 0.30 eV (59%). A second check judged r²SCAN+rVV10's mean errors by pass marks that we fixed beforehand. Its measurements are mostly of small molecules, and its desorptions mostly of weakly bound ones, near 200 K. The 55 free-energy barriers to desorption from metals were 22% off, mostly too high, which passes, but is no better than guessing one value for all (rev-vdW-DF2 was 30% off, mostly too low, and misses). Without Au and Ag r²SCAN+rVV10's error is 32%, which would miss. The 31 on bare oxides and graphite were 18% off, which passes (rev-vdW-DF2 was 29% off, and misses). The 20 prefactors of desorption were 1.5 decades off, mostly too high, which only just passes, but is no better than guessing one value for all. The 16 free-energy barriers to a first reaction on metals were 26% off, mostly too low, which misses (rev-vdW-DF2 was 26% off, mostly too low, and misses). The 14 free-energy barriers to a layer's decomposition on metals were 51% off, mostly too high, which misses, and is no better than guessing one value for all (rev-vdW-DF2 was 50% off, and misses). The worst was four times too high, in a perfect layer that left its fragments no free site, and 3 more layers gave no value. The 10 chances that a precursor reacts at a collision were 4.2 decades off, too high in 8, which misses, and is no better than guessing one value for all (rev-vdW-DF2 was 4.0 decades off, too high in 8, and misses). About half of those references are our estimates from the dose that saturates a face, whereas the calculation is for its best site. The 12 chances that H₂ or CH₄ reacts at a collision with a metal were 1.6 decades off, too high in 12, which passes (rev-vdW-DF2 was 1.0 decades off, too high in 10, and passes). The 43 full layers' densities were 27% off, which misses. On metals the outcome was right for 42 of 43 molecules that react on heating, and 18 of 27 that leave whole, which misses. Another 5 of its slowest cases hadn't ended. No rate was checked for a precursor of Mo, Ru or Hf, on a native oxide, or for any precursor on a layer. The Si₃N₄ slab isn't in its lowest form. The values here count from the slab as it was prepared, unless they say otherwise.", "definitions": "Energies are electronic ones, in eV, with no zero-point term. A binding energy, a top and a reaction energy count from the surface and the molecule apart, and are negative where they lie lower. A reaction's top is its highest saddle, or what stands in for one, and its products may lie higher still. Its barrier is that top above the whole molecule's bound state, as it's given. No barrier was searched between that state and the gas or a path's start, so the desorption barrier is taken as the binding's size. A reaction's values are those of the site where its path was followed, and its product may lie lower at another. A table of the fastest reaction's rates takes each method's own fastest at each temperature. But on a layer each reaction's way in from the gas was followed too, and gives the top where it's the harder step. A layer's loss counts from the intact layer, with any co-reactant apart. It's that of one of the better-held molecules, so a weaker one may go sooner, and the last ones later. A method that has no value for it is given r²SCAN+rVV10's in the fates. Those and the uptakes are a freshly dosed layer's, before any co-reactant. A star marks what is bound to the surface, and ·H a molecule or ligand that has taken up a hydrogen.", "rates": {"about": "Rates are by transition-state theory, from each named method's energies on r²SCAN+rVV10's structures, with a value for each temperature. The spread is the range of the methods' logarithms. rev-vdW-DF2 and optB88-vdW are close kin, so their agreement shows little. Gases are ideal, with their translation, rigid rotation, symmetry number and spin. Calculated vibrations are r²SCAN+rVV10's harmonic ones, of the whole molecule and of the surface's light atoms that it engages. A small imaginary one counts as real, and any under 50 cm⁻¹ is raised to that. Estimated vibrations come from a rule of ours, which turns a gas's rigid motions into soft vibrations and is fitted to calculated ones, so their prefactors are only typical ones. On 919 calculated states, most of them outside that fit, it misses the free energy's thermal part by 12% on average (about 13-fold in a rate at 280 °C), and by far more with bulky ligands, so it's shifted to match a like calculated state where there is one. For a bulky precursor that is bonded or reacting on an insulator's layer, that shift instead comes from fits of ours to how tightly its structure is held, made on about 4,000 calculated states. With each face left out in turn, they miss those states' thermal part by 5% on average (about threefold in a rate at 250 °C). They're less sure in the most crowded states, and at a top that is no saddle. On a conductor's layer the same fits are used, and are less sure, since they were made on insulators. They're corrected there by half of their mean miss on the clean face, for that precursor or else for others. Every site is taken to cover 0.2 nm², to match the calculated one, to ignore its neighbours and to trap each molecule that strikes it while it's empty. Desorption follows from that by detailed balance. “At once” marks a constant over kT/h, about 10¹³ s⁻¹, where this theory fails and no spread is given. A reaction's rate is how fast an unreacted site is converted for good, if that were its only reaction. A product can fall back until its by-product leaves, or until a further step uses it up, which is assumed to take a second. Only the time that a site spends unreacted is counted, so a rate can exceed that step's. A layer's group that leaves as a molecule counts as lost only once it's in the gas. An H atom that splits off an arriving molecule on a metal is assumed not to return. The rate includes the wait for a molecule, so it can't exceed the collisions, and methods that all reach that limit may still differ on the barrier. Tunnelling, other conformers and a weakly bound molecule's free gliding are left out, so the spread isn't the whole error. These are single steps on an ideal face, and not rates of growth.", "celsius": [150, 250, 350], "pressures_Pa": {"precursor": 10, "inhibitor": 100, "co-reactant": 100}}, "surfaces": {"Mo(110)": {"is": "bare Mo(110)", "work_function_eV": {"r²SCAN+rVV10": 4.74}}, "Si₃N₄": {"is": "amorphous Si₃N₄ with 4.3 NH₂ and 4.3 NH per nm²", "note": "This is one patch of 1.2 nm² of one glass, whose sites differ from each other and from other patches'. Its top has tetrahedra that share an edge, which may be unusually reactive.", "its_form_here": "These are the values of another form of the surface, 0.02 eV below the prepared one in r²SCAN+rVV10, to which it relaxed once a molecule was taken off.", "slab's_band_edges_from_the_vacuum_eV": {"r²SCAN+rVV10": {"highest_filled": -4.76, "lowest_empty": -0.85}, "HSE06-D3(BJ)": {"highest_filled": -5.39, "lowest_empty": -0.79}}}}, "precursor_on_the_clean_surfaces": {"Mo(110)": {"doubts": ["Some of these results are doubtful; see the notes after them."], "whole_molecule": {"held_by": "4 bonds between its Mo and the face's Mo and 3 bonds between its N and the face's Mo", "shortest_distances_Å": {"its Mo to the face's Mo": 2.58, "its N to the face's Mo": 2.17}, "its_most_stretched_bond": "Mo–N, by 21%", "bader_charge_of_the_bound_molecule_e": -1.09, "binding_energy_eV": {"r²SCAN+rVV10": -4.32, "rev-vdW-DF2": -3.89, "optB88-vdW": -3.87, "spread": "0.45 eV (10%)"}, "vibrations": "calculated", "desorption": {"log10_prefactor_per_second_at_250_C": 22.2, "log10_rate_constant_per_second": {"r²SCAN+rVV10": [-28.9, -19.1, -12.5], "rev-vdW-DF2": [-23.8, -15.0, -9.1], "optB88-vdW": [-23.6, -14.8, -8.9], "spread": [5.3, 3.6]}}}, "fastest_reaction_by_r²SCAN+rVV10_at_250_C": {"equation": "Mo(NMe₂)₄ → C₈H₂₃MoN₄* + H*, by C–H scission", "doubts": ["Some of these results are doubtful; see the notes after them."], "sort": "scission of one of its C–H bonds", "lengths_at_its_top_Å": {"C–H, parting": 1.52}, "bader_charge_of_the_gas's_atoms_at_its_end_e": -1.89, "reaction_energy_eV": {"r²SCAN+rVV10": -5.67, "rev-vdW-DF2": -5.12, "optB88-vdW": -4.99, "spread": "0.68 eV (12%)"}, "vibrations": "calculated and estimated", "log10_prefactor_per_second_at_250_C": 13.0, "notes_on_the_results": {"doubts": ["Its reaction energy is that of a lower form of the product, to which no way was calculated."]}}, "other_reactions": [{"equation": "Mo(NMe₂)₄ → Mo(NMe₂)₃* + NMe₂*", "doubts": ["Some of these results are doubtful; see the notes after them."], "r²SCAN+rVV10": {"reaction_energy_eV": -5.16}, "notes_on_the_results": {"doubts": ["One of its bonds parts where no saddle was located, so its saddle is that of another stage."]}}], "notes_on_the_results": {"doubts": ["The bound molecule has a bond far longer than in the gas (Mo–N, by 21%), so it's only loosely called whole."]}}, "Si₃N₄": {"cell": "1.16 nm², 105 atoms before the gas, 1×1 k-points and 510 eV", "doubts": ["Some of these results are doubtful; see the notes after them."], "whole_molecule": {"held_by": "no bond or hydrogen bond, going by distances", "shortest_distances_Å": {"its H to the face's H": 2.0}, "bader_charge_of_the_bound_molecule_e": -0.01, "binding_energy_eV": {"r²SCAN+rVV10": -0.83, "rev-vdW-DF2": -0.71, "optB88-vdW": -1.03, "HSE06-D3(BJ)": -0.99, "ωB97M-V": -0.95, "spread": "0.32 eV (39%)"}, "vibrations": "calculated", "desorption": {"log10_prefactor_per_second_at_250_C": 18.6, "log10_rate_constant_per_second": {"r²SCAN+rVV10": [9.9, 11.6, 12.7], "rev-vdW-DF2": [11.4, 12.8, "at once"], "optB88-vdW": [7.5, 9.7, 11.1], "HSE06-D3(BJ)": [8.0, 10.1, 11.4], "ωB97M-V": [8.5, 10.4, 11.7], "spread": [3.9, 3.1, null]}}}, "fastest_reaction_by_r²SCAN+rVV10_at_250_C": {"equation": "N–H* + Mo(NMe₂)₄ → N–Mo(NMe₂)₃* + HNMe₂", "doubts": ["Some of these results are doubtful; see the notes after them."], "sort": "exchange of its NMe₂ with the face's N–H", "lengths_at_its_top_Å": {"N–H, parting": 1.35, "H–N, forming": 1.24, "Mo–N, forming": 2.47}, "reaction_energy_with_the_by_product_in_the_gas_eV": {"r²SCAN+rVV10": -0.39, "rev-vdW-DF2": -0.31, "optB88-vdW": -0.54, "HSE06-D3(BJ)": -0.61, "ωB97M-V": -0.53, "spread": "0.30 eV (77%)"}, "desorption_barrier_of_the_by_product_eV": {"r²SCAN+rVV10": 0.31, "rev-vdW-DF2": -0.13, "optB88-vdW": 0.04, "HSE06-D3(BJ)": 0.13, "ωB97M-V": 0.17, "spread": "0.44 eV (142%)"}, "vibrations": "calculated", "log10_prefactor_per_second_at_250_C": 11.9, "notes_on_the_results": {"doubts": ["The total spin changes on its way, and that crossing wasn't calculated."]}}, "other_reactions": [{"equation": "Mo(NMe₂)₄ → MoC₈H₂₄N₄*, with new covalent bonds, with further changes of bonds", "r²SCAN+rVV10": {"reaction_energy_eV": -1.34}, "notes_on_the_results": {"doubts": ["Bonds other than its own changed too, and the energies include that."]}}], "notes_on_the_results": {"doubts": ["D3's coefficients for Mo switch near these structures, by a step of about 0.11 eV for each such atom, so HSE06-D3(BJ)'s values are less sure."]}}}, "inhibitor_on_the_clean_surfaces": {"Mo(110)": {"doubts": ["Some of these results are doubtful; see the notes after them."], "whole_molecule": {"held_by": "2 bonds between its N and the face's Mo, 2 bonds between its Si and the face's Mo and 2 bonds between its C and the face's Mo", "shortest_distances_Å": {"its N to the face's Mo": 2.25, "its Si to the face's Mo": 2.76, "its C to the face's Mo": 2.63}, "its_most_stretched_bond": "Si–N, by 16%", "bader_charge_of_the_bound_molecule_e": -0.75, "binding_energy_eV": {"r²SCAN+rVV10": -1.84, "rev-vdW-DF2": -1.55, "optB88-vdW": -1.46, "spread": "0.38 eV (21%)"}, "vibrations": "calculated", "desorption": {"log10_prefactor_per_second_at_250_C": 21.4, "log10_rate_constant_per_second": {"r²SCAN+rVV10": [-0.8, 3.5, 6.3], "rev-vdW-DF2": [2.6, 6.2, 8.7], "optB88-vdW": [3.7, 7.1, 9.4], "spread": [4.5, 3.6, 3.1]}}}, "fastest_reaction_by_r²SCAN+rVV10_at_250_C": {"equation": "SiMe₂(NMe₂)₂ → C₆H₁₇N₂Si* + H*, by C–H scission", "doubts": ["Some of these results are doubtful; see the notes after them."], "sort": "scission of one of its C–H bonds", "lengths_at_its_top_Å": {"C–H, parting": 1.44}, "bader_charge_of_the_gas's_atoms_at_its_end_e": -1.15, "reaction_energy_eV": {"r²SCAN+rVV10": -2.79, "rev-vdW-DF2": -2.43, "optB88-vdW": -2.37, "spread": "0.42 eV (15%)"}, "vibrations": "calculated and estimated", "log10_prefactor_per_second_at_250_C": 13.2, "notes_on_the_results": {"doubts": ["Its reaction energy is that of a lower form of the product, to which no way was calculated."]}}, "other_reactions": [{"equation": "SiMe₂(NMe₂)₂ → SiMe₂(NMe₂)* + NMe₂*", "doubts": ["Some of these results are doubtful; see the notes after them."], "r²SCAN+rVV10": {"reaction_energy_eV": -2.49}, "notes_on_the_results": {"doubts": ["On its path the molecule comes near its periodic image, so the values include that contact."]}}], "notes_on_the_results": {"doubts": ["The bound molecule comes within 3.0 Å of its periodic image, so its energy includes that contact."]}}, "Si₃N₄": {"cell": "1.16 nm², 105 atoms before the gas, 1×1 k-points and 510 eV", "whole_molecule": {"held_by": "1 hydrogen bond between its N and the face's H", "shortest_distances_Å": {"its N to the face's H": 2.31}, "bader_charge_of_the_bound_molecule_e": 0.0, "binding_energy_eV": {"r²SCAN+rVV10": -0.75, "rev-vdW-DF2": -0.66, "optB88-vdW": -0.92, "HSE06-D3(BJ)": -0.81, "ωB97M-V": -0.87, "spread": "0.26 eV (35%)"}, "vibrations": "calculated", "desorption": {"log10_prefactor_per_second_at_250_C": 18.2, "log10_rate_constant_per_second": {"r²SCAN+rVV10": [10.6, 12.0, 13.0], "rev-vdW-DF2": [11.7, 12.9, "at once"], "optB88-vdW": [8.6, 10.4, 11.7], "HSE06-D3(BJ)": [9.9, 11.5, 12.5], "ωB97M-V": [9.2, 11.0, 12.1], "spread": [3.1, 2.5, null]}}}, "fastest_reaction_by_r²SCAN+rVV10_at_250_C": {"equation": "N–H* + SiMe₂(NMe₂)₂ → N–SiMe₂(NMe₂)* + HNMe₂", "sort": "exchange of its NMe₂ with the face's N–H", "lengths_at_its_top_Å": {"N–H, parting": 1.69, "H–N, forming": 1.07, "Si–N, forming": 2.45}, "reaction_energy_with_the_by_product_in_the_gas_eV": {"r²SCAN+rVV10": -0.47, "rev-vdW-DF2": -0.41, "optB88-vdW": -0.56, "HSE06-D3(BJ)": -0.62, "ωB97M-V": -0.55, "spread": "0.21 eV (45%)"}, "desorption_barrier_of_the_by_product_eV": {"r²SCAN+rVV10": 0.43, "rev-vdW-DF2": 0.41, "optB88-vdW": 0.52, "HSE06-D3(BJ)": 0.48, "ωB97M-V": 0.45, "spread": "0.11 eV (26%)"}, "vibrations": "calculated", "log10_prefactor_per_second_at_250_C": 11.3}}}, "inhibitor_layers": {"Mo(110)": {"form": "a layer of SiC₆H₁₇N₂ from SiMe₂(NMe₂)₂, held by C–Mo and N–Mo bonds (SiMe₂(NMe₂)₂ → SiC₆H₁₇N₂* + ½ H₂)", "doubts": ["Some of these results are doubtful; see the notes after them."], "molecules_in_the_cell": 3, "molecules_per_nm2": 2.0, "height_Å": 5.6, "bonds_to_the_face": {"C–Mo": {"for_each_molecule": 2.3, "mean_Å": 2.39}, "N–Mo": {"for_each_molecule": 1.7, "mean_Å": 2.5}}, "share_of_the_face_hidden_from_above": 0.94, "widest_opening_from_above_Å": 1.3, "widest_opening_with_one_missing_Å": 5.2, "energy_of_adding_the_first_eV": {"r²SCAN+rVV10": -2.08, "rev-vdW-DF2": -1.85, "optB88-vdW": -1.8, "spread": "0.28 eV (13%)"}, "loss_by_heat": {"equation": "C₆H₁₇N₂Si* → CH₂* + C₅H₁₅N₂Si*", "doubts": ["Only the scission of one of each molecule's Si–C bonds was searched. Its other bonds may part far sooner.", "Some of these results are doubtful; see the notes after them."], "reaction_energy_eV": {"r²SCAN+rVV10": -0.36, "rev-vdW-DF2": -0.3, "optB88-vdW": -0.18, "spread": "0.18 eV (50%)"}, "vibrations": "calculated and estimated", "log10_rate_of_crossing_its_top_per_molecule_per_second": {"r²SCAN+rVV10": [10.2, 11.1], "rev-vdW-DF2": [11.1, 11.4], "optB88-vdW": [9.7, 10.3]}, "notes_on_the_results": {"doubts": ["By r²SCAN+rVV10 at 250 °C its product mostly falls back, so its rate of crossing is an upper limit on its decomposing by this path.", "In C₆H₁₇N₂Si* → CH₂* + C₅H₁₅N₂Si* nothing was followed to the gas. Its products lie where the path ended, which may be far above their lowest places. So the molecule may decompose nearly as fast as it crosses that top."]}}, "notes_on_the_results": {"doubts": ["The program warned of the cell with 4 molecules (density in vacuum)."]}}, "Si₃N₄": {"no_layer": "No layer was built, since by r²SCAN+rVV10 the whole molecule leaves within a second even at 100 °C, and no reaction that was found would leave a lasting product within an hour at 1 kPa and up to 400 °C."}}, "precursor_on_a_full_layer": {"Mo(110)": {"note": "These take the layer as given, though r²SCAN+rVV10 doesn't show it to stay at 150 or 250 or 350 °C.", "cell": "1.54 nm², with 166 atoms in the slab and its layer, 2×2 k-points and a cutoff of 510 eV", "whole_molecule": {"held_by": "no bond or hydrogen bond, going by distances", "shortest_distances_Å": {"its H to an inhibitor's H": 2.08}, "height_of_its_Mo_above_the_undisturbed_layer's_highest_heavy_atom_Å": 2.9, "bader_charge_of_the_bound_molecule_e": 0.0, "binding_energy_eV": {"r²SCAN+rVV10": -0.55, "rev-vdW-DF2": -0.46, "optB88-vdW": -0.72, "spread": "0.26 eV (47%)"}, "vibrations": "estimated", "desorption": {"log10_rate_constant_per_second": {"r²SCAN+rVV10": ["at once", "at once", "at once"], "rev-vdW-DF2": ["at once", "at once", "at once"], "optB88-vdW": [11.4, 12.8, "at once"]}}}, "fastest_reaction_by_r²SCAN+rVV10_at_250_C": {"equation": "Mo(NMe₂)₄ → C₈H₂₃MoN₄* + H*, by C–H scission", "doubts": ["Some of these results are doubtful; see the notes after them."], "sort": "scission of one of its C–H bonds", "lengths_at_its_top_Å": {"C–H, parting": 1.82}, "reaction_energy_eV": {"r²SCAN+rVV10": 0.04, "rev-vdW-DF2": 0.22, "optB88-vdW": -0.11, "spread": "0.33 eV"}, "vibrations": "estimated", "log10_prefactor_per_second_at_250_C": 12.2, "notes_on_the_results": {"doubts": ["By r²SCAN+rVV10 at 250 °C its H could return within a second, so its rate holds only if that H is carried off.", "Its product has a MoC₈H₂₃N₄ with no bond to the face or the layer. Whether that would stay wasn't calculated.", "The search moved inhibitors by up to 1.9 Å across the face, and the energies include that. No barrier to those moves was calculated, so the layer may block more than this shows."]}}, "other_reactions": [{"equation": "Mo(NMe₂)₄ → Mo(NMe₂)₃* + NMe₂*", "doubts": ["Some of these results are doubtful; see the notes after them."], "r²SCAN+rVV10": {"reaction_energy_eV": 0.41}, "notes_on_the_results": {"doubts": ["At 250 °C its product mostly falls back.", "Its saddle wasn't followed down to the reactants and the products.", "Its product has a MoC₆H₁₈N₃ with no bond to the face or the layer. Whether that would stay wasn't calculated.", "The search moved inhibitors by up to 4.3 Å across the face, and the energies include that. No barrier to those moves was calculated, so the layer may block more than this shows.", "The single point of the reaction's top lies 0.21 eV below the run that made its structure, so the two are probably in different electronic states."]}}]}}, "comparison": {"about": "These are calculated steps on ideal slabs, and no forecast of whether or where a film grows, even where the methods agree. A rule that we built on such steps called 22 of 50 published cases of selective deposition rightly (44%), where always saying “no selectivity” gets 25. What follows comes from the same states as the rates above. The precursor's uptake is how often an empty site gains it for at least a second. Where the bound molecule stays that long, every collision is assumed to count, less any that a calculated saddle before that state turns back. Otherwise it's the collisions times the chance of its likeliest reaction that leaves its central atom there. It has a range where a product can fall back or carry that atom off, or where the whole molecule, if it ignored its neighbours, would fill most sites but leaves within a second, as the further step that uses that state up takes a second or no time. Where r²SCAN+rVV10 has a by-product leave within that second, its calculated exit is the further step, and gives no range. By our own criterion the inhibitor stays where a lone molecule takes the layer's form within 100 s at 100 Pa, and then can't return to the gas within a second. A form that loses an H to a metal, or an acidic one to a bare metallic nitride's N or a metal's adsorbed O (whose hop to the metal is assumed), stays instead unless it's over 0.2 eV uphill in free energy, with that H adsorbed or gone as H₂ at 0.1 Pa, and always where we lack the H's energy. The layer is then taken to be complete, unless heat removes one of its molecules, or takes one over the top of a scission on a metal (other than a β hydrogen's), within a second, which may only thin it, and the precursor then has no rate. Nor has it where a form that wouldn't last crosses such a top, or loses one of two fragments other than H, sooner than it returns to the gas. Otherwise, where no form stays the surface is taken to be clean, though a few molecules may still break there, and where only another form does, whose layer wasn't calculated, the precursor has no rate. A layer is full by our own cut-off on what a further molecule gains, and a missing molecule's site is as it was before the inhibitor came. Further bonds, cross-links and reactions of a molecule's leftover ligands are left out, and only a few sorts of loss were searched. A form that has given off a by-product is assumed not to return, though on a hydroxylated oxide it might, by taking a neighbouring OH's proton.", "the_inhibitor's_fate": {"Mo(110)": {"note": "These leave out a possible way of decomposing, which wasn't searched.", "r²SCAN+rVV10": ["thins or decomposes", "thins or decomposes", "thins or decomposes"], "rev-vdW-DF2": ["thins or decomposes", "thins or decomposes", "thins or decomposes"], "optB88-vdW": ["thins or decomposes", "thins or decomposes", "thins or decomposes"]}, "Si₃N₄": {"r²SCAN+rVV10": ["reacts too slowly to stay", "reacts too slowly to stay", "reacts too slowly to stay"], "rev-vdW-DF2": ["reacts too slowly to stay", "reacts too slowly to stay", "reacts too slowly to stay"], "optB88-vdW": ["reacts too slowly to stay", "reacts too slowly to stay", "reacts too slowly to stay"], "HSE06-D3(BJ)": ["reacts too slowly to stay", "reacts too slowly to stay", "reacts too slowly to stay"], "ωB97M-V": ["reacts too slowly to stay", "reacts too slowly to stay", "reacts too slowly to stay"]}}, "log10_of_the_precursor's_uptake_on_Mo(110)_over_that_on_Si₃N₄": {"without the inhibitor": {"r²SCAN+rVV10": [5.5, 5.7, 5.9], "rev-vdW-DF2": [7.3, 7.2, 7.1], "optB88-vdW": [3.6, 4.2, 4.6], "spread": [3.7, 3.0, 2.5]}}, "at_250_C": {"the inhibitor": "By r²SCAN+rVV10, on Mo(110) the inhibitor thins or decomposes, and on Si₃N₄ it reacts too slowly to stay. On Mo(110) heat breaks up a better-held molecule of the layer in very roughly 10^-11 s (C₆H₁₇N₂Si* → CH₂* + C₅H₁₅N₂Si*, -0.4 eV), though its fragments may rejoin. What that leaves can differ from the calculated gap.", "without the inhibitor": "By r²SCAN+rVV10, on Mo(110) the precursor binds by 4.3 eV and stays, and is assumed to be taken up at every collision, which is an upper limit, as any barrier on its way in is left out. On Mo(110) its bound state already has a bond far longer than in the gas, and so is partly reacted. On Si₃N₄ the precursor is taken up by reacting (N–H* + Mo(NMe₂)₄ → N–Mo(NMe₂)₃* + HNMe₂), at about 10^-2 s⁻¹. Its calculated uptake is at least tenfold faster on Mo(110) by all 3 methods."}}, "run_times": {"about": "Measured hours of all the calculations that this pair draws on, most of which other records share. A card is a GPU.", "programs": ["dft", "dft", "PET-MAD-S 1.6.0", "simple-dftd3 1.7"], "r²SCAN+rVV10": {"core_hours": 1547.48, "card_hours": 1.32}, "rev-vdW-DF2": {"core_hours": 149.04}, "optB88-vdW": {"core_hours": 153.33}, "HSE06-D3(BJ)": {"core_hours": 1.16, "card_hours": 0.1}, "ωB97M-V": {"core_hours": 5.51, "card_hours": 0.2}, "searches, and other runs": {"core_hours": 401.28, "card_hours": 0.15}}}